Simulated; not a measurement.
{"fragment": "CH2CH2I", "formula": "C2H4I", "covered_by": "N(CH3)2*, 5 in the cell, or 4.5 a nm²", "face": "Mo(110)", "about": "Part of a network of reactions for the thermal atomic layer deposition of Mo on itself. The slab was cut from the crystal at rev-vdW-DF2's lattice (a = 3.149 Å), and is 6.7 Å thick, with its lowest 50% of atoms held. In rev-vdW-DF2's tests of this slab with Cl, CO and an adatom, a finer k-mesh than the energies' moved an energy of adsorption by up to 0.03 eV (1.5%), a wider cell (where the site was the same) by 0.02 eV (0.8%), and more held layers by 0.02 eV (0.9%), where the percentages are of those energies' mean size. ", "method": "Plane-wave PAW DFT in our DFT code. rev-vdW-DF2 made the structures and vibrations, from starts that learned potentials proposed, and r²SCAN+rVV10, optB88-vdW and RPBE are single points on those structures. optB88-vdW is close kin to rev-vdW-DF2, so their agreement shows little. RPBE has no dispersion, so it binds large fragments too weakly, to the slab and to each other. A star marks what is adsorbed. Energies are electronic, with no zero-point energy unless they say so. PET-MAD ran with D3 dispersion. The slab is Mo64, with its lowest 32 atoms held, in a cell of 1.12 nm² by 25 Å, with a dipole correction. Its k-mesh is 2×2 shifted for structures and 3×3 for energies, which are extrapolated from a Gaussian smearing of 0.2 eV. Each energy had a search for lower electronic states. rev-vdW-DF2's also tested for a magnet, and the other methods have spin only where it found one. In a bond or a structure the slab's atoms are marked (s) and the layer's (l), and z is from the slab's highest atom under the layer alone. Atoms count as bonded within 1.22 times the sum of their covalent radii plus 0.1 Å, and hollows of different stacking aren't told apart. The layer's copies are spectators, and whatever the equation names is added to them. Every structure has that same count, which stay whole on the slab but are arranged anew, and its energy is taken against the layer alone, as its own search arranged it, which needn't be the lowest way. What is added can squeeze the spectators into the rest of a small cell, which can cost more than on a wide face at this coverage. Only a metal atom that is added, bare or in a complex, may bond to spectators, and not if one of its ligands is their like. Any other bond to one counts as another species, and so as another step. Whether such a layer would form, or last at a process's temperature, isn't tested here.", "the_layer_alone_in_rev-vdW-DF2": {"copies_by_their_bonds": {"N to 2 Mo": 3, "H to 1 Mo; N to 2 Mo": 2}}, "known_errors": ["Against 9 binding energies of H, O and small molecules on Ru, Rh and Ir, derived from measurements, the mean absolute error was 0.33 eV (29% of the mean size) in rev-vdW-DF2, 0.49 (43%) in r²SCAN+rVV10, 0.33 (29%) in optB88-vdW and 0.29 (25%) in RPBE. In rev-vdW-DF2, all of them were too strong. RPBE's error is mostly that of NH₃ and two alkanes, which it binds too weakly or not at all. In rev-vdW-DF2, 7 differences between them of over 0.2 eV (0.61 on average) were 25% off, and 100% had the right sign. So rev-vdW-DF2 missed our pass mark (0.2 eV and 25%, with differences under 50% off and 85% right in sign). Trends between faces are barely tested. No measured case had a halogen, a precursor or a large ligand, or was on Mo or a compound.", "That check is of clean faces. Among spectators only two values were checked, water's binding among O on Ru and CO's barrier to burning among O on Rh (with 0.44 of a layer, against the measured 0.5), and the mean absolute error was 0.18 eV (20% of the mean size) in rev-vdW-DF2, 0.33 (37%) in r²SCAN+rVV10, 0.18 (21%) in optB88-vdW and 0.27 (30%) in RPBE. These are too few for a pass.", "A lower arrangement may exist. A fragment that is no step's reactant has seldom had such a start.", "Of 161 random states and tops on covered faces, a search twice as long from another seed found one lower by over 0.1 eV for 29 (18%), by 1.12 eV at most, and only a higher one for 25. It found one for 1 of the 2 that had none.", "In 14 random cases with no spin in the narrower cells, VASP's r²SCAN+rVV10 gave the saddles' heights over their two ends within 0.008 eV of this program's on average (1.0% of their mean size), and 0.04 eV at worst."], "search": "The learned potential PET-MAD relaxed 72 starts, and then 32 changes to the lowest. Some were set aside, as it broke up (30 starts); a spectator broke up (1 start). Another learned potential relaxed the lowest again. DFT relaxed 3 of the proposed structures.", "outcome": "No minimum was found in which it and the layer both stay whole, with no bond between them that would count as another species. In rev-vdW-DF2 the lowest of the starts that broke gave C2H4* + I*.", "run_times": ["a search for a fragment's layers with the learned potential PET-MAD (136 atoms): 2,316 s on 16 vCPUs (AMD EPYC).", "anneals by molecular dynamics, and relaxations with a learned potential, and not DFT (109 atoms): 113 s on one shared H100.", "relaxations with a learned potential, and not DFT, 2 runs (109 to 116 atoms): 1 to 2 s each on one shared H100.", "rev-vdW-DF2 relaxation of a slab in our DFT code, 7 runs (109 to 116 atoms): 74 to 548 s each on 16 vCPUs (AMD EPYC, Intel Xeon).", "rev-vdW-DF2 single point on a slab in our DFT code, with a search for lower electronic states, 2 runs (109 atoms): 50 to 277 s each on 16 vCPUs (AMD EPYC).", "a search for a fragment's poses with the learned potential PET-MAD (71 atoms): 497 s on 16 vCPUs (AMD EPYC).", "a search for a fragment's poses among spectators with the learned potential PET-MAD (116 atoms): 1,167 s on 16 vCPUs (Intel Xeon).", "r²SCAN+rVV10 single point on a slab in our DFT code, with a search for lower electronic states (109 atoms): 133 s on 16 vCPUs (AMD EPYC).", "optB88-vdW single point on a slab in our DFT code, with a search for lower electronic states (109 atoms): 53 s on 16 vCPUs (AMD EPYC).", "RPBE single point on a slab in our DFT code, with a search for lower electronic states (109 atoms): 45 s on 16 vCPUs (AMD EPYC)."]}